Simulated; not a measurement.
{"formula": "NiS", "space_group": "R3m", "property": "band gap", "method": {"name": "HSE06, without phonons or spin–orbit coupling", "program": "dft", "known_error": "In our tests HSE06 left no gap in two magnets that are measured to have one of about 1 eV or more."}, "notes": ["The calculation keeps the crystal's symmetry, so it could miss a gap that needs orbitals or charges to order, or atoms to pair.", "The remaining notes are on the crystal's structure and ground state.", "A real form can lie above another if it is made at high pressure or temperature. DFT can also misrank two forms, as r²SCAN puts rutile above anatase, and hcp Co above bcc.", "Without a U, r²SCAN can turn an insulating sulfide or selenide with moments into a metal, as r²SCAN did GaV₄S₈ in our tests, though most such metals had no gap in HSE06 either."], "caution": "The crystal's structure or ground state is in some doubt; see the notes after the results.", "values": {"band_gap_eV": 0.0, "sizes_of_the_largest_moments_within_atomic_spheres_μB": {"Ni": 1.09}}, "measured": ["Measured on NiS (hexagonal NiAs-type, low-temperature phase, P63/mmc): band gap 0.15 eV (single crystal, optical reflectivity).", "Measured on NiS (NiAs type, P63/mmc): ordered moment 1.66 μB (for Ni, 4.2 K, neutron diffraction).", "Measured on NiS (hexagonal, P63/mmc): ordered moment 1.7 μB (for Ni, neutron diffraction).", "Measured on NiS (P63/mmc): ordered moment 1.5 μB (for Ni, just below the first-order magnetic transition)."], "structure": {"cell": {"a": 9.562, "c": 3.153}, "sites": [["Ni", "9b", 0.0874, 0.9126, 0], ["S", "9b", 0.2213, 0.7787, 0.1419]], "relaxed_in": "r²SCAN", "starting_structure": "a measured one from the Crystallography Open Database"}, "ground_state": {"method": "r²SCAN", "program": "dft", "energy_above_hull_meV_per_atom": 32, "band_gap_eV": 0.0, "magnetic_order": "antiferromagnetic"}, "notes_on_the_results": {"notes": ["The remaining notes are on the crystal's structure and ground state.", "The crystal lies 32 meV per atom above another structure of this formula, a measured one (COD 9009240) in space group P6_3/mmc.", "DFT often gives a metal weak moments that the real one lacks, so this one's may not be real."]}, "run_times": {"this_property": ["HSE06 single point with band energies, 2 runs (12 atoms, 5×5×5 k-mesh, bands at 7 k-points, spin-polarised): 4.1 to 9.3 min each on 16 vCPUs (AMD EPYC).", "PBEsol+U single point, 2 runs (12 atoms, 3×3×3 k-mesh, spin-polarised): 7 to 9 s each on 4 vCPUs (AMD EPYC).", "PBEsol+U search for the lowest filling of the orbitals (12 atoms, 3×3×3 k-mesh, spin-polarised, light settings): 13 s on 4 vCPUs (AMD EPYC).", "Together these used 3.6 vCPU-hours."]}}